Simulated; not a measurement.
{"formula": "Ba2In2As3", "space_group": "C2/m", "property": "electric field gradients and quadrupole couplings", "method": {"name": "r²SCAN+rVV10", "program": "dft", "known_error": "In our tests on 74 crystals, 83 quadrupole couplings of various elements lay typically 10% from the measured ones, and within 25% four times in five, though small ones can be far off."}, "notes": ["The gradients are for atoms at rest. Vzz is the tensor's principal value of largest size. A coupling is the size of eQVzz/h, for the isotope's tabulated quadrupole moment Q (Stone, IAEA, INDC(NDS)-0833, 2021). A site's number counts its element's sites in the structure's order.", "Spin–orbit coupling is left out, which can move the gradients at and beside In. In our tests it moved some heavy elements' by next to nothing, and Bi's in Bi₂Se₃ by over half."], "caution": "Some of these results are doubtful; see the notes after them.", "structure": {"cell": {"a": 16.791, "b": 4.459, "c": 13.913, "beta": 125.34}, "sites": [["Ba", "4i", 0.101, 0, 0.4705], ["Ba", "4i", 0.2408, 0, 0.8442], ["In", "4i", 0.0978, 0, 0.1685], ["In", "4i", 0.4554, 0, 0.1969], ["As", "4i", 0.1012, 0, 0.9487], ["As", "4i", 0.3475, 0, 0.6861], ["As", "4i", 0.4094, 0, 0.3459]], "relaxed_in": "r²SCAN+rVV10", "starting_structure": "a calculated one from the Alexandria database"}, "values": {"sites": {"Ba1": {"Vzz_1e21_V_per_m2": -1.91, "asymmetry": 0.74, "isotope": "137Ba", "quadrupole_coupling_size_MHz": 10.9, "highest_NQR_line_MHz": 5.93}, "Ba2": {"Vzz_1e21_V_per_m2": 5.48, "asymmetry": 0.22, "isotope": "137Ba", "quadrupole_coupling_size_MHz": 31.3, "highest_NQR_line_MHz": 15.8}, "In1": {"Vzz_1e21_V_per_m2": 1.74, "asymmetry": 0.53, "isotope": "115In", "quadrupole_coupling_size_MHz": 32.5, "highest_NQR_line_MHz": 5.29}, "In2": {"Vzz_1e21_V_per_m2": -6.12, "asymmetry": 0.18, "isotope": "115In", "quadrupole_coupling_size_MHz": 114, "highest_NQR_line_MHz": 19.0}, "As1": {"Vzz_1e21_V_per_m2": -8.71, "asymmetry": 0.57, "Vzz_axis": "towards a neighbouring In", "isotope": "75As", "quadrupole_coupling_size_MHz": 65.5, "highest_NQR_line_MHz": 34.5}, "As2": {"Vzz_1e21_V_per_m2": -6.08, "asymmetry": 0.69, "Vzz_axis": "at 57° to its shortest bond (to In)", "isotope": "75As", "quadrupole_coupling_size_MHz": 45.7, "highest_NQR_line_MHz": 24.6}, "As3": {"Vzz_1e21_V_per_m2": 19.7, "asymmetry": 0.21, "Vzz_axis": "towards a neighbouring In", "isotope": "75As", "quadrupole_coupling_size_MHz": 148, "highest_NQR_line_MHz": 74.7}}}, "ground_state": {"method": "r²SCAN+rVV10", "program": "dft", "energy_above_hull_meV_per_atom": 76, "magnetic_order": "none"}, "notes_on_the_results": {"notes": ["By Löwdin's projections, As1's p orbital along the axis of Vzz holds 1.31 electrons, and the two across it 1.20 each on average; As2's p orbital along the axis of Vzz holds 1.31 electrons, and the two across it 1.24 each on average; As3's p orbital along the axis of Vzz holds 1.10 electrons, and the two across it 1.38 each on average. These counts move charge from anions to cations, so they compare only between sites with like neighbours, and to about 0.03 electron. In our tests such counts followed large changes of a gradient, but not always those of about 10%.", "At Ba1, Ba2, In1 and In2, a coarser mesh of k-points may change the gradient by up to a quarter, or by 0.04 × 10²¹ V/m² where it is small."]}, "run_times": {"this_property": ["r²SCAN+rVV10 single point with electric field gradients, 2 runs (14 atoms): 26 s (216 k-points) and 71 s (525 k-points) on 16 vCPUs (Intel Xeon).", "r²SCAN+rVV10 single point (14 atoms, 216 k-points): 16 s on 16 vCPUs (AMD EPYC).", "Together these used 30 vCPU-minutes."]}}